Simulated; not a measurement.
{"formula": "C14H26CoO6", "space_group": "P-1", "property": "orbital make-up of the electronic states", "method": {"name": "r²SCAN+rVV10, with Löwdin's projections of the states", "program": "our DFT code", "known_error": "In our tests on 61 crystals, our DFT code and VASP agreed within 0.05 eV on a centre and 1 point on a share nine times in ten, but another choice of orbitals often changes a share by 10 to 60% of itself, and typically moves a centre by 0.1 eV, or by 0.3 for an early metal's d and 0.7 for a metal's p."}, "notes": ["Our DFT code projects the states on free atoms' orbitals, made orthogonal by Löwdin's method, and our own script averages over energy, so counts and shares are approximate.", "A shell's centre is the mean energy of the middle 80% of its filled states, over all its element's atoms, and its marks are the means around their 10% and 90% points. Its count includes its share of the bonds, so a formally empty shell has one too.", "What a shell has below the lowest energy that is counted, as in the 2s bands of N, O and F, is left out, so its count can be short.", "Energies are from the valence-band top, and states are counted down to −12 eV. A shell may have gaps between its marks, so its centre is a mean and needn't be a level. Weight in a distant band can pull a mark far out, and the centre too.", "The shares of the highest filled and the lowest empty state are means over any states that are degenerate with them. Those within 0.3 eV can differ, since a flatter band nearby can outweigh that state.", "The rest of the states lies in shells that aren't named, such as most elements' outer s, or in no orbital, as between the atoms. Most metals' empty p shells aren't projected on, so their neighbours' counts and shares take in part of that weight.", "The remaining notes are on the crystal's structure and ground state.", "Without a U, the gap in r²SCAN+rVV10 of a compound with moments on an open d shell can be several times too narrow.", "r²SCAN+rVV10 can choose the wrong magnetic order, or give one to a crystal that really has none."], "caution": "The crystal's structure or ground state is in some doubt; see the notes after the results.", "values": {"filled_shells": {"Co 3d": {"electrons_per_atom": 7.2, "centre_eV": -1.92, "lower_mark_eV": -5.2, "upper_mark_eV": -0.1}, "H 1s": {"electrons_per_atom": 0.6, "centre_eV": -6.33, "lower_mark_eV": -10.0, "upper_mark_eV": -4.1}, "C 2p": {"electrons_per_atom": 2.8, "centre_eV": -6.25, "lower_mark_eV": -9.0, "upper_mark_eV": -3.0}, "O 2p": {"electrons_per_atom": 4.7, "centre_eV": -5.27, "lower_mark_eV": -9.0, "upper_mark_eV": -2.0}}, "shares_within_0.3_eV_of_the_valence_band_top_percent": {"Co 3d": 89, "O 2p": 6, "C 2p": 3, "H 1s": 1, "the rest": 1}, "shares_within_0.3_eV_of_the_conduction_band_bottom_percent": {"Co 3d": 90, "C 2p": 4, "O 2p": 4, "the rest": 1}, "shares_of_the_highest_filled_state_percent": {"Co 3d": 89, "O 2p": 8, "C 2p": 2, "the rest": 1}, "shares_of_the_lowest_empty_state_percent": {"Co 3d": 89, "C 2p": 5, "O 2p": 4, "the rest": 1}, "other_spins_edge_below_the_valence_band_top_eV": 0.37, "other_spins_edge_above_the_conduction_band_bottom_eV": 0.35, "top_and_bottom_have_opposite_spins": false}, "structure": {"cell": {"a": 5.236, "b": 8.725, "c": 8.949, "alpha": 74.57, "beta": 80.57, "gamma": 77.87}, "sites": [["Co", "1a", 0, 0, 0], ["H", "2i", -0.0303, 0.4738, 0.6767], ["H", "2i", 0.2165, 0.786, 0.5], ["H", "2i", 0.1778, 0.1892, 0.2655], ["H", "2i", 0.2071, 0.5692, 0.815], ["H", "2i", 0.2526, 0.4585, 1.0093], ["H", "2i", 0.2629, 0.5802, 0.4914], ["H", "2i", 0.24, 0.9097, 0.6818], ["H", "2i", 0.2967, 0.147, 0.4491], ["H", "2i", 0.3736, 0.3166, 0.3012], ["H", "2i", 0.44, 0.0383, 0.7083], ["H", "2i", 0.4941, 0.7046, 0.3882], ["H", "2i", 0.4942, 0.4222, 0.8571], ["H", "2i", 0.502, 0.8506, 0.9505], ["C", "2i", -0.008, 0.3529, 0.7512], ["C", "2i", 0.1369, 0.7573, 0.284], ["C", "2i", 0.1521, 0.32, 0.8708], ["C", "2i", 0.285, 0.7018, 0.425], ["C", "2i", 0.2816, 0.4516, 0.8875], ["C", "2i", 0.3444, 0.1919, 0.3234], ["C", "2i", 0.4114, 0.9127, 0.7352], ["O", "2i", 0.1406, 0.9011, 0.2061], ["O", "2i", 0.2032, 0.1828, 0.9664], ["O", "2i", 0.3441, 0.858, 0.9002]], "relaxed_in": "r²SCAN+rVV10", "starting_structure": "a measured one from the Crystallography Open Database"}, "ground_state": {"method": "r²SCAN+rVV10", "program": "our DFT code", "energy_above_hull_meV_per_atom": 120, "magnetic_order": "ferromagnetic", "kind_of_order_is_decided_in_this_method": false}, "notes_on_the_results": {"notes": ["The remaining notes are on the crystal's structure and ground state.", "Its volume ends 8% smaller than in the measured structure from which it began. The calculation leaves out thermal and zero-point expansion.", "The magnetic order is undecided, since the lowest states are too close to rank with confidence."]}, "run_times": {"this_property": ["Our DFT code, r²SCAN+rVV10 single point with density of states (47 atoms, 45 k-points, 539-point k-mesh for the density of states, spin-polarised): 2.3 min on 16 vCPUs (AMD EPYC)."]}}